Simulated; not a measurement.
{"formula": "Sr2TlN", "space_group": "Cmcm", "property": "electric field gradients and quadrupole couplings", "method": {"name": "r²SCAN+rVV10", "program": "dft", "known_error": "In our tests on 74 crystals, 83 quadrupole couplings of various elements lay typically 10% from the measured ones, and within 25% four times in five, though small ones can be far off."}, "notes": ["The gradients are for atoms at rest. Vzz is the tensor's principal value of largest size. A coupling is the size of eQVzz/h, for the isotope's tabulated quadrupole moment Q (Stone, IAEA, INDC(NDS)-0833, 2021). A site's number counts its element's sites in the structure's order.", "Spin–orbit coupling is left out, which can move the gradients at and beside Tl. In our tests it moved some heavy elements' by next to nothing, and Bi's in Bi₂Se₃ by over half.", "We haven't compared a gradient at Tl with measurement, so the known error doesn't cover it."], "caution": "Some of these results are doubtful; see the notes after them.", "values": {"sites": {"Sr1": {"Vzz_1e21_V_per_m2": 9.98, "asymmetry": 0.25, "isotope": "87Sr", "quadrupole_coupling_size_MHz": 73.6, "highest_NQR_line_MHz": 12.2}, "Sr2": {"Vzz_1e21_V_per_m2": -8.86, "asymmetry": 0.52, "isotope": "87Sr", "quadrupole_coupling_size_MHz": 65.3, "highest_NQR_line_MHz": 10.6}, "Tl": {"Vzz_1e21_V_per_m2": 29.1, "asymmetry": 0.19}, "N": {"Vzz_1e21_V_per_m2": 1.55, "asymmetry": 0.58, "Vzz_axis": "along c (towards a neighbouring Sr)", "isotope": "14N", "quadrupole_coupling_size_MHz": 0.768, "highest_NQR_line_MHz": 0.687}}}, "structure": {"cell": {"a": 3.689, "b": 20.952, "c": 5.314}, "sites": [["Sr", "4c", 0, 0.1155, 0.25], ["Sr", "4c", 0, 0.283, 0.25], ["Tl", "4c", 0, 0.4604, 0.25], ["N", "4c", 0, 0.6977, 0.25]], "relaxed_in": "r²SCAN+rVV10", "starting_structure": "a calculated one from the Alexandria database"}, "ground_state": {"method": "r²SCAN+rVV10", "program": "dft", "energy_above_hull_meV_per_atom": 0, "magnetic_order": "none"}, "notes_on_the_results": {"notes": ["By Löwdin's projections, N's p orbital along the axis of Vzz holds 1.36 electrons, and the two across it 1.41 each on average. These counts move charge from anions to cations, so they compare only between sites with like neighbours, and to about 0.03 electron. In our tests an imbalance of under 0.2 electron followed the gradient poorly.", "At Sr1, Sr2 and Tl, a coarser mesh of k-points may change the gradient by up to a quarter, or by 0.04 × 10²¹ V/m² where it is small.", "The remaining notes are on the crystal's structure and ground state.", "Spin–orbit coupling takes the ground state's density of states at the Fermi level from 0.40 to 0.29 per eV per atom."]}, "run_times": {"this_property": ["r²SCAN+rVV10 single point with electric field gradients, 2 runs (8 atoms): 13 s (960 k-points) and 20 s (1,980 k-points) on 16 vCPUs (Intel Xeon).", "r²SCAN+rVV10 single point (8 atoms, 450 k-points): 16 s on 16 vCPUs (Intel Xeon).", "Together these used 13 vCPU-minutes."]}}